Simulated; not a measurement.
{"material": "amorphous B₄₂Si₃₀N₂₁H₇ at 2.657 g/cm³", "nominal_atomic_percent": {"B": 42.0, "H": 7.0, "N": 21.0, "Si": 30.0}, "how_its_cells_were_made": "Learned potentials (NEPs) cooled 6 melts of about 105 atoms (starting temperature 3200 to 3400 K) at 6.9 to 29 K/ps, at the stated density. Of several coolings of each, the amorphous one of lowest energy was annealed by the learned potential PET-MAD. The amorphous ones were 6 from NEP89. VASP, in r²SCAN+rVV10 without spin, then relaxed each glass's atoms at 0 K. Springs hindered gas molecules from forming while it was hot. The density is an input. So fast a quench leaves far more dangling bonds than a real film has, and the composition may really crystallise or unmix.", "cells": 6, "density": {"method": "It's an input.", "g_per_cm3": 2.66}, "pressure": {"method": "The static pressure at that density, in r²SCAN+rVV10 by our DFT code.", "known_error": "It was within 1.5 GPa of VASP's in 19 films. It depends on the quench, and isn't a prediction of a deposited film's stress.", "gpa": 4.3}, "thermal_conductivity": {"method": "Calculated by the harmonic theory of Allen and Feldman, in r²SCAN+rVV10 without spin, by our plane-wave PAW DFT code. That relaxed each cell's atoms again at its volume, to 0.003 eV/Å, and found its force constants by perturbation theory, at 500 eV and the k-point (¼, ¼, ¼). They were interpolated to 4×4×4 wavevectors. The long-ranged forces of the Born charges are left out in every cell, where the filled and empty levels at that k-point, which may be a defect's, lie within 0.5 eV, and the levels there are smeared by 0.05 eV. A mode's diffusivity sums its couplings to the others by the heat flux, and we gave that sum's delta function a Gaussian's standard deviation of 1.7 to 1.8 meV, which is four spacings of the lower half of the modes. The modes have Bose–Einstein statistics, and the structure is frozen at every temperature. Anharmonicity, the long free paths of sound waves, any electrons' heat and a film's interfaces are left out.", "known_error": "It failed its check, and can read far too low. For 17 films of silicon nitride, silicon and carbon at room temperature, it gave a median 0.7 of the measured value, and 0.4 to 1.0 for eight in ten. It told them apart no better than one constant does. Hydrogenated silicon came out at a third of the measured value, and a bulk diamond-like carbon at under a tenth. Three carbon films read 0.8 to 1.5 at room temperature, and 0.4 to 0.9 at 100 K.", "numerical_tests": "In tests on ten networks' cells, more k-points moved the value at 300 K by 1% or less, and the Born charges' forces by up to 3%. Twice the atoms raised silicon's by 11%. VASP's force constants, with our own sum, agreed within about 1% in one cell.", "cautions": ["Some of these results are doubtful; see the notes after them."], "at_300_k_w_per_m_k": 1.06, "its_standard_error_over_the_cells": 0.007, "by_cell_at_300_k_w_per_m_k": {"1": 1.04, "2": 1.08, "3": 1.07, "4": 1.06, "5": 1.05, "6": 1.08}, "thermal_diffusivity_at_300_k_mm2_per_s": 0.471, "by_temperature_w_per_m_k": {"100 K": 0.447, "150 K": 0.687, "200 K": 0.858, "250 K": 0.979, "300 K": 1.06, "400 K": 1.17, "500 K": 1.23, "600 K": 1.27}, "notes_on_the_results": {"cautions": ["In cell 6, halving or doubling the Gaussian changes the value at 300 K by 11%.", "In every cell, halving or doubling the Gaussian changes the value at 100 K by 13 to 24%."]}}, "minimum_thermal_conductivity": {"method": "Cahill and Pohl's formula, for comparison, with the speeds of sound from Voigt's averages of VASP's r²SCAN+rVV10 elastic constants. For those a learned potential proposed how the ions follow a strain.", "known_error": "For 17 films, the value at 300 K was a median 0.75 of the measured one, and 0.55 to 1.5 for eight in ten. It told them apart no better than one constant does.", "longitudinal_and_transverse_speeds_km_per_s": [10.1, 5.81], "at_300_k_w_per_m_k": 1.7, "at_high_temperature_w_per_m_k": 2.6}, "thermodynamics": {"method": "Our harmonic sums over the same r²SCAN+rVV10 modes of our DFT code, at constant volume.", "known_error": "They weren't checked against measurements. They leave out anharmonicity, expansion, the glass transition and the configurational entropy.", "heat_capacity_j_per_g_k": {"100 K": 0.206, "150 K": 0.39, "200 K": 0.565, "250 K": 0.72, "300 K": 0.852, "400 K": 1.05, "500 K": 1.18, "600 K": 1.27}, "vibrational_entropy_at_300_k_j_per_k_and_mole_of_atoms": 10.1, "zero_point_energy_mev_per_atom": 118.0}, "vibrations": {"method": "Our sums over the same harmonic r²SCAN+rVV10 modes and Allen–Feldman diffusivities of our DFT code, with the cells pooled. A participation ratio is 1 where all atoms share a mode's energy equally.", "known_error": "They weren't checked against measurements. In four cells of various glasses, VASP's wavenumbers agreed within about 5 cm⁻¹ (root mean square). So small a cell describes the lowest band poorly, and overstates a localised mode's participation ratio.", "columns": ["per cent of the modes", "their mean diffusivity in mm²/s", "per cent of the conductivity at 300 K", "their mean participation ratio at Γ"], "by_wavenumber_per_cm": {"0 to 200": [8.2, 1.077, 33.3, 0.3], "200 to 400": [23.6, 0.568, 44.2, 0.38], "400 to 600": [20.9, 0.307, 16.2, 0.38], "600 to 800": [18.9, 0.15, 4.8, 0.25], "800 to 1000": [16.1, 0.075, 1.3, 0.16], "1000 to 1200": [7.0, 0.033, 0.1, 0.07], "1200 to 1400": [2.6, 0.022, 0.0, 0.05], "1400 to 1600": [0.4, 0.005, 0.0, 0.03], "1600 to 1800": [0.1, 0.0, 0.0, 0.01], "1800 to 2000": [0.1, 0.0, 0.0, 0.01], "2000 to 2200": [0.5, 0.0, 0.0, 0.01], "2200 to 2400": [0.3, 0.0, 0.0, 0.01], "2400 to 2600": [0.6, 0.0, 0.0, 0.01], "2600 to 2800": [0.3, 0.0, 0.0, 0.01], "2800 to 3000": [0.1, 0.0, 0.0, 0.01], "3000 to 3200": [0.1, 0.0, 0.0, 0.01], "3200 to 3400": [0.2, 0.0, 0.0, 0.01], "3400 to 3600": [0.1, 0.0, 0.0, 0.01]}}, "run_times": ["r²SCAN+rVV10 relaxation, perturbation theory and Allen–Feldman sums in our DFT code, 6 runs (103 to 106 atoms): 370 to 499 s each on 16 vCPUs (AMD EPYC)."]}